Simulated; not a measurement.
{"formula": "Y2Ni4AsP3", "space_group": "P-4m2", "property": "plasma frequency and Fermi velocity", "method": {"name": "r²SCAN", "program": "The DFT code and BoltzTraP2 26.3.1", "known_error": "In our tests on 28 metals, its plasma frequencies missed the measured ones by 13% in the median and were mostly too high, most of all in the magnets Fe and FeSn, at 1.7 and 2.6 times the measured."}, "notes": ["BoltzTraP2 interpolated the bands from 324 irreducible k-points. The sums over the Fermi surface are at 300 K, without spin–orbit coupling. The plasma frequency is Drude's, unscreened. All electrons are taken to have one mean free path λ, which isn't calculated. Correlations that make electrons heavier are left out."], "values": {"plasma_frequency_eV": 3.89, "rms_fermi_velocity_1e5_m_per_s": 5.12, "resistivity_times_mean_free_path_1e-16_ohm_m2": 17.6, "lowest_plasma_frequency_eV": 3.0, "highest_plasma_frequency_eV": 4.27, "resistivity_times_mean_free_path_along_best_axis_1e-16_ohm_m2": 14.4, "resistivity_times_mean_free_path_along_worst_axis_1e-16_ohm_m2": 32.2}, "structure": {"cell": {"a": 3.997, "c": 9.129}, "sites": [["Y", "2g", 0, 0.5, 0.2456], ["Ni", "1a", 0, 0, 0], ["Ni", "1b", 0.5, 0.5, 0], ["Ni", "2g", 0, 0.5, 0.6255], ["As", "1c", 0.5, 0.5, 0.5], ["P", "1d", 0, 0, 0.5], ["P", "2g", 0, 0.5, 0.8717]], "relaxed_in": "r²SCAN", "starting_structure": "a calculated one from the Alexandria database"}, "ground_state": {"method": "r²SCAN", "program": "dft", "energy_above_hull_meV_per_atom": 79, "magnetic_order": "none"}, "notes_on_the_results": {"notes": ["The plasma frequency is 4.27 eV in the ab plane and 3.00 along c, with a root mean square of 3.89. On their own k-mesh, these sums have 0.32 states per eV and atom at the Fermi level.", "The resistivity times λ is 14.4 × 10⁻¹⁶ Ω m² in the ab plane and 32.2 along c, with a harmonic mean of 17.6."]}, "run_times": {"this_property": ["r²SCAN single point with band energies (10 atoms, 294 k-points, bands at 60 k-points): 19 s on 4 vCPUs (AMD EPYC).", "r²SCAN single point with band energies, 4 runs (10 atoms, 294 k-points): from 13 s (bands at 324 k-points) to 21 s (bands at 320 k-points) on 16 vCPUs (AMD EPYC), summing to 68 s.", "BoltzTraP2, band interpolation and Boltzmann transport, 3 runs (10 atoms): from 4 s (5 bands, 60 irreducible k-points) to 6 s (6 bands, 324 irreducible k-points) on 4 vCPUs, summing to 14 s.", "Together these used 20 vCPU-minutes."]}}